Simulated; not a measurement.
{"formula": "ZrFe4Sb", "space_group": "F-43m", "property": "magnetic moments under pressure", "method": {"name": "r²SCAN, from cells of slightly less and more volume with the shape and atoms relaxed, at 0 K", "program": "dft", "known_error": "In our tests of r²SCAN on three strongly magnetic metals, the net moment's fall with pressure was within 12% of the measured one in two of them, but three times too small in YFe₂, and in 29 crystals whose d ln m/d ln V was 1 or more, another meta-GGA found no magnetic order in half, and typically differed by a factor of two in the rest."}, "notes": ["The values leave out spin–orbit coupling.", "The remaining notes are on the crystal's structure and ground state.", "r²SCAN puts the magnetic metals Cr, Fe and Co too low in energy beside many of their compounds, so one that has been made can seem unstable, most of all where that element is among its competing phases.", "r²SCAN can give a metal moments that are too large, or that the real one lacks, and can choose the wrong order."], "structure": {"cell": {"a": 7.076}, "sites": [["Zr", "4a", 0, 0, 0], ["Fe", "16e", 0.6257, 0.6257, 0.6257], ["Sb", "4c", 0.25, 0.25, 0.25]], "relaxed_in": "r²SCAN", "starting_structure": "a calculated one from the Alexandria database"}, "values": {"log_moment_slope_with_log_volume": 0.65, "hydrostatic_bulk_modulus_GPa": 152}, "ground_state": {"method": "r²SCAN", "program": "dft", "energy_above_hull_meV_per_atom": 130, "magnetic_order": "ferrimagnetic"}, "notes_on_the_results": {"notes": ["With 2% less and more volume (steps of 0.02 in ln V), and the shape and atoms relaxed, in the same magnetic order, the pressure changes by +3.19 and −2.88 GPa, which is a bulk modulus of 152 GPa.", "The integral of the spin density's size, which is 2.10 μB per atom, changes by −1.29% when squeezed and by +1.29% when stretched, so d ln m/d ln V is 0.65. The net moment changes by −0.002 and +0.008 μB per formula unit."]}, "run_times": {"this_property": ["r²SCAN relaxation in a fixed cell, 3 runs (6 atoms, 1,024 k-points, spin-polarised, 3 steps): 11 to 21 s each on 16 vCPUs (Intel Xeon), summing to 50 s."]}}